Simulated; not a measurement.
{"formula": "K5TcO6", "space_group": "C2/m", "property": "electric field gradients and quadrupole couplings", "method": {"name": "r²SCAN", "program": "dft", "known_error": "In our tests on 74 crystals, 83 quadrupole couplings of various elements lay typically 10% from the measured ones, and within 25% four times in five, though small ones can be far off."}, "notes": ["The gradients are for atoms at rest. Vzz is the tensor's principal value of largest size. A coupling is the size of eQVzz/h, for the isotope's tabulated quadrupole moment Q (Stone, IAEA, INDC(NDS)-0833, 2021). A site's number counts its element's sites in the structure's order.", "The remaining notes are on the crystal's structure and ground state.", "The gap in r²SCAN is typically 20 to 30% too narrow, by our tests."], "structure": {"cell": {"a": 6.319, "b": 10.827, "c": 6.153, "beta": 110.63}, "sites": [["K", "2a", 0, 0, 0], ["K", "4g", 0, 0.3326, 0], ["K", "4h", 0, 0.1664, 0.5], ["Tc", "2d", 0, 0.5, 0.5], ["O", "4i", 0.319, 0, 0.6876], ["O", "8j", 0.1874, 0.376, 0.6927]], "relaxed_in": "r²SCAN", "starting_structure": "a calculated one from the Open Quantum Materials Database"}, "values": {"sites": {"K1": {"Vzz_1e21_V_per_m2": -6.72, "asymmetry": 0.6, "Vzz_axis": "at 31° to its shortest bond (to O)", "isotope": "39K", "quadrupole_coupling_size_MHz": 9.8, "highest_NQR_line_MHz": 5.18}, "K2": {"Vzz_1e21_V_per_m2": -3.76, "asymmetry": 0.39, "Vzz_axis": "at 59° to its shortest bond (to O)", "isotope": "39K", "quadrupole_coupling_size_MHz": 5.48, "highest_NQR_line_MHz": 2.81}, "K3": {"Vzz_1e21_V_per_m2": 4.08, "asymmetry": 0.05, "Vzz_axis": "at 66° to its shortest bond (to O)", "isotope": "39K", "quadrupole_coupling_size_MHz": 5.95, "highest_NQR_line_MHz": 2.98}, "Tc": {"Vzz_1e21_V_per_m2": -1.58, "asymmetry": 0.27, "isotope": "99Tc", "quadrupole_coupling_size_MHz": 4.94, "highest_NQR_line_MHz": 0.819}, "O1": {"Vzz_1e21_V_per_m2": 2.45, "asymmetry": 0.09, "isotope": "17O", "quadrupole_coupling_size_MHz": 1.52, "highest_NQR_line_MHz": 0.454}, "O2": {"Vzz_1e21_V_per_m2": 3.08, "asymmetry": 0.1, "isotope": "17O", "quadrupole_coupling_size_MHz": 1.9, "highest_NQR_line_MHz": 0.57}}}, "ground_state": {"method": "r²SCAN", "program": "dft", "energy_above_hull_meV_per_atom": 0, "magnetic_order": "none"}, "run_times": {"this_property": ["r²SCAN single point with electric field gradients (12 atoms, 6×6×6 k-mesh): 36 s on 4 vCPUs (Intel Xeon)."]}}